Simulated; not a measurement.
{"material": "amorphous SiO₂/largely crystalline HfO₂ with an oxide layer of 75% B and 25% Hg", "family": "dipole layers between amorphous silica and largely crystalline hafnia", "design": {"dopant": "Hg", "codopant": "B", "share": 75}, "added_cations_1e14_per_cm2": {"B": 5.44, "Hg": 1.81}, "method": "Learned potentials made this structure. NEP89 quenched the two films, and PET-MAD relaxed them, and then, with every mass set to 25 u, melted the middle of the stack at 5000 K, held it at 3200 K for 4.5 ps, cooled it to 1400 K in 9 ps and then to 100 K, and relaxed it. r²SCAN at 500 eV (PAW, Γ point, dipole correction) then relaxed it for up to 12 steps, towards 0.12 eV/Å. Atoms tagged 0 stayed where the potentials put them, and those tagged 2 moved as one body. The undoped stacks' and crystalline oxides' values were calculated beforehand in the DFT code, with the same PAW files. A threshold shift is the vacuum step of a blank, which is the same stack with a layer of HfO₂, less this stack's.", "check_against_measurements": "This method missed its check: for six elements, differences between mean shifts were 0.32 V off, where 0.25 was allowed and predicting no change gives 0.44. That supports a large change's direction, and not its size. The other quantities are unchecked. No measured shift was compared for B. No measured shift was compared for Hg.", "limits": "There is no silicon channel, gate metal or fixed charge, and the layer was put at the interface by hand. The potentials have no explicit long-range electrostatics. PET-MAD's energies favour large dipoles more than r²SCAN's do, so it probably exaggerates differences between layers. The slab's free faces can set its gap. The melt's height is fixed by an assumed volume for each oxide, which the added thickness mostly repeats.", "note": "This is one small glass. Its step scatters from glass to glass by 0.6 to 1.2 V, depending on the layer, so only the mean of many is a prediction. A state's shares are as the DFT code divides it among the atoms, and another division would give other shares.", "zero_of_the_shifts": "The blank only adds HfO₂ to HfO₂, which should shift nothing, yet its vacuum step lies 0.26 ± 0.05 V from that of the stack with no layer, for an unknown cause. So the zero of these shifts is unsure by about that much, and those from the blank were mostly more negative than the measured ones.", "threshold_shift_of_all_cells_V": {"mean": -0.563, "standard_error": 0.1, "cells": 96, "mean_from_the_stack_with_no_layer": -0.303}, "r2SCAN": {"vacuum_step_hafnia_less_silica_eV": -1.504, "slab_gap_eV": 2.057, "highest_filled_state_shares": {"O": 0.91, "Si": 0.02, "Hf": 0.02, "B": 0.0, "Hg": 0.05}, "lowest_empty_state_shares": {"O": 0.42, "Si": 0.02, "Hf": 0.03, "B": 0.0, "Hg": 0.54}, "threshold_shift_V": 0.554, "largest_force_left_eV_per_angstrom": 0.986, "dopants": {"B": {"effective_coordination_number": 2.99, "oxygen_bond_angstrom": 1.37, "share_of_its_oxygens_on_Si": 0.5, "share_of_its_oxygens_on_Hf": 0.38}, "Hg": {"effective_coordination_number": 2.72, "oxygen_bond_angstrom": 2.195, "share_of_its_oxygens_on_Si": 0.5, "share_of_its_oxygens_on_Hf": 0.67}}, "Si_O_Si_bridges": 42, "oxygens_on_one_Si": 12, "O_O_bonds": 0}, "structure_from_the_learned_potentials": {"cell_angstrom": [10.5, 10.5, 29.0], "elements": "O O O O Si O O Si O O O Si O O Si O O Si O O O O O O O O O O Si O Si O Si O O Si O Si O O O O Si O Si O O Si O O Si Si Si O O Si O O O O O Si Si O Si Si O Si Si Si O O O O O O O O O O Hf Hf Hf Hf Hf O Hf O O Hf Hf O O O O O O O O Hf O O O Hf Hf O Hf O O Hf Hf O Hf O O Hf O O O O O O Hf O O Hf Hf Hf O O Hf Hf Hf O Hf O O O O O O O O O O B O B Hg O O B O O B Hg B O O O B O O", "tags": "0100001010110000100011001011011001110111011010101010100011111110001101102121212122212111221212222211221212211112222121111221121121112222111112211111111111111111111", "positions_angstrom": [[1.927, 1.31, 7.882], [8.419, 6.115, 9.509], [3.949, 4.829, 6.111], [0.362, 1.265, 5.761], [1.901, 1.433, 6.249], [4.692, 8.739, 5.627], [3.197, 2.134, 10.769], [2.369, 4.428, 6.241], [0.76, 8.906, 12.508], [0.579, 6.617, 7.684], [1.346, 3.722, 11.989], [2.903, 3.245, 11.972], [9.398, 4.539, 7.462], [5.057, 4.369, 8.311], [8.849, 8.543, 6.306], [2.846, 0.21, 5.734], [0.097, 6.527, 12.166], [0.757, 1.27, 8.998], [10.086, 7.746, 5.585], [2.122, 8.178, 6.106], [8.783, 8.694, 12.61], [7.698, 6.474, 11.997], [7.41, 8.107, 5.674], [7.438, 3.297, 8.687], [5.606, 2.423, 10.142], [5.612, 6.641, 6.92], [4.667, 7.981, 9.826], [2.224, 7.049, 10.452], [5.364, 5.053, 6.88], [1.406, 0.847, 12.469], [4.631, 1.308, 10.732], [6.166, 9.104, 7.745], [8.04, 3.655, 7.21], [3.01, 9.342, 11.405], [0.418, 5.285, 9.805], [8.799, 7.704, 9.391], [9.86, 1.13, 8.194], [10.118, 7.852, 13.076], [4.263, 7.28, 15.153], [0.354, 2.565, 9.921], [2.357, 2.89, 5.687], [7.676, 8.491, 10.246], [7.998, 5.329, 10.896], [6.804, 4.389, 6.399], [1.514, 10.001, 11.566], [1.598, 4.3, 7.696], [4.957, 0.067, 9.75], [5.981, 8.136, 6.437], [6.872, 6.779, 15.171], [1.528, 5.65, 5.486], [5.416, 6.103, 15.064], [9.491, 1.085, 6.606], [6.08, 3.738, 9.431], [8.904, 10.156, 6.155], [3.611, 9.394, 7.933], [0.962, 7.053, 6.167], [3.496, 2.584, 13.338], [10.276, 7.872, 10.014], [9.096, 4.187, 11.298], [1.037, 0.017, 10.053], [6.517, 4.748, 10.603], [7.494, 8.11, 11.844], [3.535, 7.835, 11.003], [8.875, 8.168, 7.88], [4.966, 9.235, 8.824], [0.256, 5.11, 8.2], [3.763, 4.623, 11.776], [10.42, 3.199, 11.366], [3.306, 9.262, 6.333], [0.678, 6.674, 10.653], [6.115, 8.734, 12.337], [8.444, 2.309, 6.386], [2.574, 6.74, 23.452], [1.414, 4.185, 18.249], [2.57, 1.491, 23.455], [5.087, 5.105, 16.339], [6.071, 9.18, 23.511], [2.99, 6.474, 17.752], [4.319, 1.53, 21.501], [9.491, 3.062, 19.548], [9.572, 5.369, 21.98], [4.322, 2.784, 23.085], [0.823, 8.032, 23.082], [6.572, 1.26, 16.007], [7.82, 8.033, 23.082], [2.011, 7.925, 15.456], [10.158, 9.75, 18.058], [6.11, 9.687, 16.263], [7.821, 1.533, 21.5], [0.822, 2.782, 23.083], [0.872, 2.562, 19.262], [2.572, 9.181, 23.514], [0.589, 1.211, 17.882], [0.823, 4.254, 21.694], [0.818, 1.532, 21.499], [2.572, 3.932, 23.512], [9.57, 6.737, 23.453], [7.819, 6.783, 21.498], [2.567, 5.605, 15.273], [3.013, 4.409, 16.838], [6.07, 6.739, 23.452], [9.572, 3.928, 23.506], [6.988, 3.031, 16.687], [2.574, 0.119, 21.986], [8.067, 1.699, 19.441], [6.071, 1.49, 23.455], [6.072, 5.369, 21.982], [5.076, 8.334, 18.844], [0.458, 8.203, 19.021], [6.354, 4.44, 17.911], [2.701, 0.881, 17.097], [7.821, 9.506, 21.695], [6.072, 0.119, 21.985], [9.572, 9.177, 23.506], [6.072, 3.931, 23.509], [4.715, 1.953, 19.34], [4.32, 6.78, 21.496], [4.107, 6.927, 12.216], [2.721, 1.451, 19.321], [2.54, 5.762, 20.028], [7.764, 5.656, 17.446], [4.321, 4.254, 21.695], [4.321, 8.031, 23.082], [4.737, 0.996, 17.595], [8.294, 8.446, 17.834], [7.822, 2.784, 23.083], [6.566, 9.442, 18.165], [8.692, 7.009, 16.336], [4.322, 9.504, 21.696], [6.15, 0.337, 19.851], [1.143, 6.442, 18.539], [4.287, 6.642, 19.384], [9.573, 0.119, 21.983], [0.826, 9.505, 21.696], [2.572, 5.369, 21.982], [7.821, 4.255, 21.694], [9.458, 0.165, 19.835], [4.291, 3.717, 18.337], [10.362, 6.289, 17.093], [7.72, 0.666, 17.773], [9.645, 9.893, 16.104], [9.572, 1.487, 23.455], [0.821, 6.78, 21.498], [6.502, 2.968, 19.417], [8.194, 0.901, 14.941], [2.256, 9.155, 15.99], [1.637, 9.535, 17.18], [4.332, 5.609, 12.552], [8.702, 4.102, 14.645], [10.481, 0.641, 14.316], [3.106, 10.114, 15.543], [9.408, 0.312, 15.137], [4.985, 1.014, 12.288], [5.865, 5.549, 19.721], [2.918, 6.916, 15.296], [5.913, 9.135, 14.293], [4.56, 1.715, 13.419], [2.572, 2.604, 16.232], [9.775, 7.377, 14.56], [5.243, 1.537, 14.562], [0.233, 1.203, 13.121], [5.111, 5.316, 13.646], [9.907, 2.105, 12.486]]}, "structure_after_r2SCAN": {"cell_angstrom": [10.5, 10.5, 29.0], "elements": "O O O O Si O O Si O O O Si O O Si O O Si O O O O O O O O O O Si O Si O Si O O Si O Si O O O O Si O Si O O Si O O Si Si Si O O Si O O O O O Si Si O Si Si O Si Si Si O O O O O O O O O O Hf Hf Hf Hf Hf O Hf O O Hf Hf O O O O O O O O Hf O O O Hf Hf O Hf O O Hf Hf O Hf O O Hf O O O O O O Hf O O Hf Hf Hf O O Hf Hf Hf O Hf O O O O O O O O O O B O B Hg O O B O O B Hg B O O O B O O", "tags": "0100001010110000100011001011011001110111011010101010100011111110001101102121212122212111221212222211221212211112222121111221121121112222111112211111111111111111111", "positions_angstrom": [[1.927, 1.31, 7.882], [8.435, 6.114, 9.489], [3.949, 4.829, 6.111], [0.362, 1.265, 5.761], [1.901, 1.433, 6.249], [4.692, 8.739, 5.627], [3.252, 2.164, 10.692], [2.369, 4.428, 6.241], [0.796, 9.002, 12.473], [0.579, 6.617, 7.684], [1.425, 3.793, 11.914], [2.975, 3.313, 11.852], [9.398, 4.539, 7.462], [5.057, 4.369, 8.311], [8.849, 8.543, 6.306], [2.846, 0.21, 5.734], [0.209, 6.568, 12.132], [0.757, 1.27, 8.998], [10.086, 7.746, 5.585], [2.122, 8.178, 6.106], [8.836, 8.692, 12.615], [7.796, 6.451, 12.011], [7.41, 8.107, 5.674], [7.438, 3.297, 8.687], [5.667, 2.436, 10.172], [5.612, 6.641, 6.92], [4.711, 7.961, 9.795], [2.231, 7.097, 10.311], [5.364, 5.053, 6.88], [1.602, 0.908, 12.41], [4.677, 1.319, 10.71], [6.166, 9.104, 7.745], [8.04, 3.655, 7.21], [3.046, 9.369, 11.321], [0.42, 5.289, 9.806], [8.789, 7.708, 9.382], [9.86, 1.13, 8.194], [10.215, 7.896, 12.986], [4.442, 7.782, 14.771], [0.389, 2.593, 9.89], [2.357, 2.89, 5.687], [7.676, 8.464, 10.274], [8.027, 5.319, 10.86], [6.804, 4.389, 6.399], [1.583, 10.055, 11.515], [1.598, 4.3, 7.696], [4.984, 0.065, 9.751], [5.981, 8.136, 6.437], [6.997, 7.134, 14.675], [1.528, 5.65, 5.486], [5.495, 6.536, 14.721], [9.491, 1.085, 6.606], [6.088, 3.752, 9.427], [8.904, 10.156, 6.155], [3.611, 9.394, 7.933], [0.962, 7.053, 6.167], [3.593, 2.725, 13.242], [10.264, 7.892, 10.01], [9.132, 4.199, 11.313], [1.021, 0.026, 10.044], [6.535, 4.771, 10.6], [7.529, 8.101, 11.872], [3.526, 7.865, 10.903], [8.875, 8.168, 7.88], [4.966, 9.235, 8.824], [0.256, 5.11, 8.2], [3.843, 4.679, 11.618], [10.49, 3.246, 11.324], [3.306, 9.262, 6.333], [0.707, 6.702, 10.582], [6.156, 8.71, 12.386], [8.444, 2.309, 6.386], [3.018, 7.53, 23.208], [1.747, 4.9, 18.143], [3.014, 2.281, 23.211], [5.272, 5.719, 16.139], [6.516, 9.97, 23.267], [3.288, 7.312, 17.576], [4.763, 2.321, 21.257], [9.894, 3.804, 19.304], [10.016, 6.159, 21.737], [4.766, 3.574, 22.841], [1.267, 8.823, 22.839], [6.927, 1.874, 15.76], [8.265, 8.823, 22.838], [2.257, 8.608, 15.088], [10.544, 10.438, 17.896], [6.57, 10.277, 16.113], [8.265, 2.323, 21.256], [1.266, 3.573, 22.84], [1.242, 3.207, 19.083], [3.017, 9.971, 23.27], [0.965, 1.888, 17.652], [1.268, 5.044, 21.451], [1.262, 2.322, 21.255], [3.016, 4.722, 23.268], [10.015, 7.527, 23.209], [8.263, 7.573, 21.254], [2.687, 6.234, 15.179], [3.232, 5.078, 16.731], [6.514, 7.53, 23.209], [10.016, 4.719, 23.262], [7.448, 3.845, 16.117], [3.018, 0.909, 21.742], [8.488, 2.448, 19.202], [6.516, 2.281, 23.211], [6.516, 6.16, 21.738], [5.384, 9.196, 18.676], [1.122, 9.172, 18.915], [6.632, 5.173, 17.636], [3.073, 1.508, 16.869], [8.266, 10.296, 21.451], [6.516, 0.91, 21.741], [10.017, 9.967, 23.262], [6.517, 4.721, 23.266], [5.091, 2.665, 19.098], [4.764, 7.571, 21.252], [4.034, 6.98, 12.138], [3.131, 2.056, 19.059], [3.032, 6.456, 19.797], [8.022, 6.442, 17.066], [4.766, 5.044, 21.452], [4.766, 8.822, 22.839], [5.182, 1.707, 17.34], [8.658, 9.193, 18.044], [8.266, 3.574, 22.84], [6.936, 10.229, 18.057], [9.135, 7.912, 16.378], [4.766, 10.294, 21.452], [6.59, 1.14, 19.622], [1.572, 7.299, 18.599], [4.695, 7.453, 19.142], [10.018, 0.909, 21.739], [1.27, 10.296, 21.452], [3.016, 6.159, 21.739], [8.266, 5.046, 21.45], [9.915, 0.975, 19.598], [4.629, 4.414, 18.165], [10.678, 7.222, 17.216], [8.122, 1.441, 17.5], [9.677, 9.97, 15.912], [10.016, 2.277, 23.212], [1.265, 7.57, 21.254], [6.926, 3.684, 18.972], [8.472, 1.198, 14.739], [2.571, 9.825, 15.634], [1.8, 10.309, 16.683], [4.341, 5.68, 12.413], [8.305, 5.34, 14.691], [10.742, 0.733, 14.276], [3.606, 10.675, 15.359], [9.593, 0.482, 14.968], [5.015, 1.047, 12.283], [6.278, 6.339, 19.318], [3.09, 7.524, 15.025], [6.171, 9.669, 14.207], [4.704, 1.924, 13.317], [2.931, 3.257, 16.094], [9.898, 7.354, 14.493], [5.548, 1.996, 14.36], [0.451, 1.295, 13.064], [5.146, 5.474, 13.514], [10.068, 2.137, 12.456]]}, "run_times": ["melt and quench of 2 cells with the learned potential PET-MAD, 64 runs (163 atoms): 2,008 to 6,392 s each on 4 vCPUs (AMD EPYC, Intel Xeon).", "r²SCAN relaxation, 120 runs (163 atoms): 135 to 1,587 s each on 16 vCPUs (AMD EPYC, Intel Xeon).", "HSE06 single point, 3 runs (163 atoms): 745 to 1,022 s each on 16 vCPUs (Intel Xeon)."]}